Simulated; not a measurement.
{"formula": "Co2PtSe6", "space_group": "C2/m", "property": "Bader charges", "method": {"name": "r²SCAN+rVV10, with Bader's analysis of the density", "program": "our DFT code", "known_error": "In our tests on over 100 crystals, our DFT code's and VASP's mean charges of an element differed by 0.01 e in the median, and by about 0.3 e at most, in perchlorates, where our DFT code's match a calculation with all the electrons."}, "notes": ["Sites are numbered by element in the order of the structure's list, and are given only where an element's atoms differ by 0.05 e or more.", "A Bader charge is not an oxidation state: in a salt it's usually smaller, and in an alloy it also counts how the atoms share the space.", "Our own script averages the atoms' charges, and gives any maximum of the density on a bond between two like atoms of a non-metal or metalloid to those atoms.", "Electrons between the atoms, as in an electride, count as an atom's unless the density has a maximum there.", "The values leave out spin–orbit coupling."], "caution": "The crystal's structure or ground state is in some doubt; see the notes after the results.", "values": {"mean_charges_e": {"Co": 0.55, "Pt": 0.14, "Se": -0.21}, "charges_of_unlike_sites_e": {"Se1": -0.2, "Se2": -0.3, "Se3": -0.12}, "mean_basin_volumes_Å3": {"Co": 10.1, "Pt": 17.3, "Se": 23.4}}, "structure": {"cell": {"a": 14.952, "b": 3.528, "c": 6.882, "beta": 101.61}, "sites": [["Co", "4i", 0.3281, 0, 0.6521], ["Pt", "2a", 0, 0, 0], ["Se", "4i", 0.17, 0, 0.1124], ["Se", "4i", 0.1684, 0, 0.5742], ["Se", "4i", 0.4905, 0, 0.7435]], "relaxed_in": "r²SCAN+rVV10", "starting_structure": "a calculated one from the Alexandria database"}, "ground_state": {"method": "r²SCAN+rVV10", "program": "our DFT code", "energy_above_hull_meV_per_atom": 78, "magnetic_order": "none"}, "notes_on_the_results": {"notes": ["The remaining notes are on the crystal's structure and ground state.", "Started from a learned potential's guess instead, DFT relaxes the crystal into another form, with space group C2/m and 18.60 Å³ per atom, which is 38 meV per atom lower, and which the energy above the hull doesn't count."]}, "run_times": {"this_property": ["Our DFT code, r²SCAN+rVV10 single point with Bader charges (9 atoms, 576 k-points): 19 s on 16 vCPUs (AMD EPYC)."]}}